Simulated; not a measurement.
{"molecule": "AlCl2(hfac)", "what": "The cross section and rate for the ionisation of dichloro(hexafluoroacetylacetonato)aluminium by electrons, with its polarisability, in the gas", "formula": "C5HAlCl2F6O2", "ligands": {"hfac": "hexafluoroacetylacetonato"}, "about": "Each species is calculated as one molecule in vacuum, in its lowest form found. Molecules are chosen to fill series, and some have never been made.", "series": ["The ions of MCl2(hfac), in the gas", "The ions of AlCl2X, in the gas"], "method": {"structure": "The lowest form found of the neutral, a singlet, from starts that the learned potential OrbMol-v2 proposed. It was relaxed in ωB97X-D3(BJ), in PySCF.", "cross_section": "The binary-encounter-Bethe (BEB) model of Kim and Rudd (Phys. Rev. A 50, 3954), a formula with no fitted constant, on the binding and kinetic energies of Hartree–Fock orbitals from PySCF 2.15.1. Those are in def2-TZVP. The level with the largest share (98%) of the orbital that ωB97X-D3(BJ)'s ion lacks is moved to ωB97M-V's vertical ionisation energy, as is any that lies above that, and the others keep Hartree–Fock's energies, which are often too deep. The rates depend strongly on those levels, so they're rougher than the peak. It's the total over all the ions that a collision gives, but leaves out excitation followed by autoionisation. Orbitals of like energies are listed together. Atoms beyond Ne have that basis uncontracted, and SBKJC core potentials, after Huo and Kim (Chem. Phys. Lett. 319, 576). Ionisation from those cores is left out.", "on_G₀W₀'s_levels": "The same sum, on ωB97X-D3(BJ)'s orbitals in that basis, with their binding energies from PySCF's G₀W₀ (density-fitted, by analytic continuation), and with no level moved. Each estimates a band of the photoelectron spectrum, without spin–orbit coupling, though beyond about 20 eV a real band often breaks up into satellites. Levels that DFT puts deeper than 40 eV only keep DFT's energies, and are marked so. A level's make-up is Löwdin's, in the free atoms' orbitals.", "dipole_and_polarisability": "ωB97M-V without its VV10 term, in PySCF, with all electrons in x2c-TZVPPall and diffuse functions. The polarisability is the electronic part alone, from the dipole in small static fields."}, "checks_against_measurements": ["On 13 measured peak cross sections of main-group molecules (etchants, CO2 and halides of Si, Ga, Ge and Sn), BEB on Hartree–Fock's levels is off by a mean of 1.54 Å² (20.6%), and it misses the limits that were set beforehand (20% in values, 50% in their differences, and 85% of those with the right sign). Its mean signed error is -9.8%, and its largest is 3.71 Å². Its differences between related molecules are 38% off, and 10 of the 11 that are clearly not zero have the right sign. On those 13, BEB on G₀W₀'s levels is off by 22.7%, and misses the limits too. On 7 more (alcohols, oxides of nitrogen and C2H2), which are too few to judge, the two are off by 12.5% and 20.6%, or 16.1% and 19.5% with a rough value for SiMe4.", "The rates, and the cross sections away from the peak, aren't checked.", "On 240 measured photoelectron bands up to 20 eV, of 50 small closed-shell molecules with no metal (matched in order), G₀W₀ is off by a mean of 0.24 eV (1.6%) and at most 1.0 eV, which passes the limit of 3% that was set beforehand. On 58 measured first bands of closed shells, many with heavy atoms, G₀W₀ is off by a mean of 0.15 eV (1.3%) and at most 0.5 eV, which passes the limit of 3% that was set beforehand. Radicals' aren't checked.", "On 16 measured polarisabilities (of hydrides, halides, three metallocenes and OsO4), ωB97M-V is off by a mean of 0.31 Å³ (3.6%), which passes the limit of 6% that was set beforehand, as do its trends. It had no case like this one, so this counts as unchecked."], "vertical_ionisation_energy_eV": {"ωB97M-V": 10.94, "PBE0-D3(BJ)": 10.58, "r²SCAN-D4": 10.3, "B2GP-PLYP-D3(BJ)": 11.05}, "Hartree–Fock_orbitals_[binding_eV,kinetic_eV,electrons]": [[11.8, 38.9, 2, "moved to the ionisation energy"], [12.4, 23.9, 4], [12.8, 22.6, 4], [14.0, 23.2, 2], [14.6, 67.2, 2], [15.0, 25.9, 2], [16.3, 57.2, 2], [17.2, 56.7, 2], [17.9, 62.2, 2], [18.2, 72.6, 2], [18.4, 54.3, 2], [18.9, 94.6, 4], [19.3, 88.8, 8], [20.0, 60.3, 2], [20.5, 81.5, 8], [21.4, 60.3, 2], [22.5, 66.1, 2], [22.8, 58.7, 2], [23.7, 74.4, 8], [25.0, 61.2, 2], [25.9, 70.3, 2], [28.2, 67.1, 2], [29.3, 14.5, 4], [29.5, 62.4, 2], [31.5, 49.4, 2], [40.6, 70.7, 4], [45.7, 105.0, 8], [48.3, 91.0, 4], [310.1, 436.0, 6], [314.7, 436.5, 4], [562.0, 794.3, 4], [717.9, 1013.4, 12]], "BEB_cross_section_Å²": {"12 eV": 0.1, "15 eV": 1.32, "20 eV": 4.42, "30 eV": 11.0, "50 eV": 18.3, "70 eV": 21.0, "100 eV": 21.8, "200 eV": 19.0, "500 eV": 12.1, "1000 eV": 7.59}, "its_peak": {"eV": 98, "Å²": 21.8}, "BEB_rate_coefficient_for_Maxwellian_electrons_m³_per_s": {"kT = 2 eV": {"value": 1.8e-16, "with_the_methods'_highest_and_lowest_ionisation_energies": [1.8e-16, 2.1e-16]}, "kT = 3 eV": {"value": 2e-15, "with_the_methods'_highest_and_lowest_ionisation_energies": [1.9e-15, 2.1e-15]}, "kT = 5 eV": {"value": 1.7e-14, "with_the_methods'_highest_and_lowest_ionisation_energies": [1.6e-14, 1.7e-14]}, "kT = 10 eV": {"value": 1.1e-13, "with_the_methods'_highest_and_lowest_ionisation_energies": [1.1e-13, 1.1e-13]}}, "on_G₀W₀'s_levels": {"G₀W₀_levels_[binding_eV,kinetic_eV,electrons,make-up]": [[11.2, 38.7, 2, "40% Cl 3p, 33% C 2p"], [11.8, 30.0, 2, "65% Cl 3p, 21% C 2p"], [12.0, 23.4, 2, "98% Cl 3p"], [12.3, 23.4, 4, "92% Cl 3p"], [12.7, 69.7, 2, "56% O 2p, 23% C 2p"], [13.4, 23.7, 2, "83% Cl 3p"], [13.9, 44.8, 2, "41% Cl 3p, 28% O 2p"], [14.6, 44.4, 2, "37% Cl 3p, 27% O 2p"], [15.8, 78.8, 4, "56% F 2p, 30% O 2p"], [16.0, 74.7, 2, "60% F 2p"], [16.1, 92.9, 4, "91% F 2p"], [16.4, 87.5, 2, "86% F 2p"], [16.8, 79.5, 2, "71% F 2p"], [16.8, 86.8, 4, "86% F 2p"], [17.2, 74.8, 2, "69% F 2p"], [17.6, 60.3, 2, "45% F 2p, 27% O 2p"], [17.8, 83.7, 6, "94% F 2p"], [18.0, 50.4, 2, "29% C 2p, 23% O 2p"], [18.9, 57.7, 2, "44% C 2p, 30% O 2p"], [19.8, 63.6, 2, "31% O 2p, 29% F 2p"], [20.3, 59.5, 2, "32% O 2p, 25% F 2p"], [21.3, 74.5, 8, "67% F 2p"], [22.2, 62.9, 2, "41% F 2p, 28% C 2p"], [23.1, 74.1, 2, "48% F 2p"], [24.8, 67.9, 2, "30% F 2p, 26% C 2p"], [24.9, 14.7, 4, "84% Cl 3s"], [25.7, 62.9, 2, "31% C 2p, 27% C 2s"], [26.9, 50.2, 2, "48% C 2s, 29% C 2p"], [34.3, 71.5, 4, "57% O 2s"], [39.1, 105.3, 8, "81% F 2s"], [40.7, 89.2, 4, "67% F 2s, 21% C 2s", "DFT's"], [283.5, 435.4, 6, "99% C 1s", "DFT's"], [287.8, 435.9, 4, "100% C 1s", "DFT's"], [525.4, 793.8, 4, "100% O 1s", "DFT's"], [675.9, 1012.8, 12, "100% F 1s", "DFT's"]], "BEB_cross_section_Å²": {"12 eV": 0.0927, "15 eV": 1.77, "20 eV": 5.91, "30 eV": 13.9, "50 eV": 22.0, "70 eV": 24.9, "100 eV": 25.5, "200 eV": 22.0, "500 eV": 13.8, "1000 eV": 8.63}, "its_peak": {"eV": 94, "Å²": 25.6}, "BEB_rate_coefficient_for_Maxwellian_electrons_m³_per_s": {"kT = 2 eV": 2.4e-16, "kT = 3 eV": 2.6e-15, "kT = 5 eV": 2.1e-14, "kT = 10 eV": 1.4e-13}, "agreement": "Its first level, at 11.23 eV, is 3% above ωB97M-V's vertical ionisation energy. Its peak is 17% above that on Hartree–Fock's levels, and its rate at kT = 3 eV is 32% above theirs."}, "in_ωB97M-V": {"dipole_moment_D": 3.88, "mean_polarisability_Å³": 17.9}, "atoms_in_ωB97X-D3(BJ)_Å": "Al 0.000 0.000 0.000; Cl 1.011 1.525 0.995; Cl -2.043 -0.288 0.283; F 1.814 0.784 -4.075; C 1.149 -0.371 -3.964; F -0.066 -0.222 -4.499; F 1.807 -1.309 -4.657; C 1.020 -0.752 -2.472; O 0.364 0.090 -1.789; C 1.604 -1.928 -1.995; C 1.489 -2.256 -0.641; C 2.134 -3.551 -0.099; F 2.782 -4.219 -1.062; F 1.187 -4.348 0.407; F 3.006 -3.249 0.868; O 0.883 -1.582 0.244; H 2.148 -2.582 -2.671", "run_times": ["ωB97X-D3(BJ) relaxations of a neutral species, with its vibrations, and its single points in four functionals and with spin–orbit coupling, and its ions at that structure, its Hartree–Fock orbitals and its dipole in small fields, in PySCF (17 atoms): 1,668 s on 16 vCPUs (AMD EPYC).", "ωB97X-D3(BJ) single points of a neutral and its cation, with the neutral's Hartree–Fock orbitals and G0W0 levels, in PySCF (17 atoms): 666 s on 16 vCPUs (AMD EPYC)."]}